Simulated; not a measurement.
{"subject": "A step of wet etching: the Si–Cl bond of Si(SiH₃)₃–Cl, attacked in water by H₃O⁺ (hydrolysis), with no further water molecules", "context": "The cluster is a free molecule that stands for one site of silicon after a halogen's etch, with no lattice to hold it. The etchant is met in acid baths. Clusters and etchants are crossed systematically, so this needn't be a workable etch, and one step's rate isn't a film's etch rate.", "cluster_smiles": "[SiH3][Si:1]([SiH3])([SiH3])[Cl:2]", "etchant_smiles": "[OH3+:3]", "numbered_atoms": "1 is the centre, 2 leaves it, and 3 or an atom like it attacks. Protons on N, O, S and halogens are free to move, so the names are of the starting forms.", "total_charge": 1, "method": {"search": "A learned potential (OrbMol-v2), with a correction for the solvent that we fitted to DFT, searched at random for the complexes, intermediates and saddles, with protons passing directly or by way of the other molecules. It kept only paths on which the named etchant breaks the named bond, though a water may bind the centre too, and which leave the cluster's other bonds whole. So an attack by another of the molecules, on another bond or on a capping group may be faster. Most of that search ran on a quicker network that we taught to copy the potential, which then refined the lowest. All structures are closed shells, so no path by way of radicals, or of the solid's own electrons and holes, was searched.", "structures_and_vibrations": "B3LYP-D4 in PySCF, in a C-PCM continuum of water with SMD's radii (but at least 2 Å for metals), then converged the lowest candidates, followed each saddle downhill to both its ends by relaxations in short steps, and gave the vibrations, by differences of its forces. Its basis is def2-SVP on H to F, and def2-TZVP on heavier atoms without the main groups' f functions, with diffuse functions on N, chalcogens and halogens. Every structure, vibration and energy here is from DFT or beyond. ", "energies": "Final energies are single points by PySCF, in the def2-TZVPD basis with density fitting, in SMD's continuum of water at 25 °C, with SMD18's radii for Br and I and at least 2 Å for each metal. Elements past Kr have def2's scalar-relativistic core potentials, and there is no other relativity, no spin–orbit coupling and no counterpoise correction. The second continuum is C-PCM, with 1.2 times the van der Waals radii (1.32 Å for H, and at least 2.4 Å for metals) and no surface tensions. The values in a vacuum are on the same structures. There most ions with two or more negative charges don't bind their last electrons, which only the basis holds in. CCSD(T) is a composite estimate of its basis limit in a vacuum, with ωB97M-V's solvation energy added: Hartree–Fock in quadruple zeta, MP2's correlation extrapolated from triple and quadruple zeta (both by PySCF), and Psi4's DLPNO-CCSD(T) less its local MP2 in triple zeta, with its normal cut-offs, but for a tight one on pairs and looser ones on triples. The bases are jun-cc-pV(n+d)Z for H, B to F and Al to Cl, cc-pwCVnZ for the d block, and aug-cc-pwCVnZ less its highest diffuse shell for the heavier p block, with core potentials from Cu on. The d block's outer cores and the heavier p block's d shells are correlated, and other cores are frozen. On 14 small reactions of ours, the local approximation was 0.014 eV (0.6% of their mean size) from canonical CCSD(T) on average, and at most 0.04 eV (3%), and bound every complex a little too weakly.", "charges_and_bond_orders": "Charges, Wiberg's bond orders (both in intrinsic atomic orbitals) and frontier levels are ωB97M-V's in SMD. Atoms are numbered by their lines in that point's own structure, and angles are in degrees.", "free_energies": "A free energy adds to each method's energy the zero-point and thermal terms of a rigid rotor and harmonic oscillator, with Grimme's free-rotor entropy for soft modes, at 1 mol/L. Each state is the lowest arrangement that was found for it, with no symmetry number or entropy of conformers, so values are for one bond. Changes of conformer and of hydrogen bonds, the moves of protons away from an intermediate's centre or within the reactants' and products' complexes, and a metal's uptake of water are all taken to be fast.", "barriers_and_rates": "The barrier is the largest rise in free energy along the path, from the separate reactants, their complex, or any intermediate that is reached before that rise's top. B3LYP-D4, with estimated thermal terms, judges which minima off the path are so reached. But where such a minimum seemed deep enough to raise the barrier, and its way in lay within about 30 kJ/mol of that top, ωB97M-V at 25 °C settles it for all methods. Every method's barrier is along the path that is lowest by ωB97M-V, which needn't be its own lowest. Rates are Eyring's, with no tunnelling or recrossing. The continuum is that of pure water at 25 °C at every temperature, which is a rough stand-in for a hot or concentrated bath, and its own entropy is counted in the energy. Bringing molecules together costs a gas's entropy here, so a barrier from the separate reactants probably grows too fast with temperature, by roughly 15 kJ/mol in 100 K, and these rates give no reliable activation energy."}, "known_errors": "These calculations missed their check against measurements, in every method. On 31 measured rates of molecules in water, ωB97M-V's barriers are 13 kJ/mol (17%) off on average, which is over a hundredfold in rate. It orders 49 of 53 clearly different pairs of molecules' rates rightly, but its differences are about as far off as the measured ones are large. Against 19 etch rates of Si, Ge and their compounds, each taken as one site's barrier, it's 27 kJ/mol (30%) off, and orders only 16 of 21 clear pairs rightly, so it doesn't predict selectivities. Its 22 activation energies are 30 kJ/mol (51%) too low on average. No molecule tested an oxidation, fluoride's attack on Si, or any bond of Si or Ge but Si–O, and nothing tested HfO₂, ZrO₂, a low-k film or any III–V compound but AlN. The continuum alone hydrates a small ion too weakly, so with few waters the separate reactants lie too high, by tens of kJ/mol where there are none, and the levels above them are too low. The barrier can still be much higher, with so little water to carry a proton or hydrate the group that leaves. Water's own path also runs in such a bath, so a barrier above water's doesn't mean that this etchant slows the step. In our own tests, three new searches in place of the one, with an earlier and less thorough way of following them up, moved 102 barriers by 4 kJ/mol (6%) on average, 13 of them by over 10, and by at most 26. Converging and vibrating the structures again in a triple-zeta basis on every atom moved 21 smaller cases' barriers by 1.2 kJ/mol (1.4%) on average, and by at most 4. The forces leave out the grid's response. Adding it, on a finer grid, moved 34 structures' free energies by 0.3 kJ/mol on average (0.4% of a typical barrier), and by at most 3.", "separate_reactants": {"about": "The zero of every level is the cluster alone at 1 mol/L, and the etchant together with its waters at 1 mol/L, each in the continuum.", "cluster": {"centre": "Si2", "centre's_charge": 0.22, "centre's_neighbours": [{"atoms": "Si2–Cl5", "group": "Cl, which leaves", "length_ang": 2.128, "bond_order": 0.82, "charge": -0.38, "hydrogen_bonds_accepted": 0}, {"atoms": "Si2–Si1", "group": "SiH₃", "length_ang": 2.348, "bond_order": 0.97, "charge": 0.42, "angle_from_the_leaving_atom": 107}, {"atoms": "Si2–Si3", "group": "SiH₃", "length_ang": 2.348, "bond_order": 0.97, "charge": 0.41, "angle_from_the_leaving_atom": 106}, {"atoms": "Si2–Si4", "group": "SiH₃", "length_ang": 2.348, "bond_order": 0.97, "charge": 0.42, "angle_from_the_leaving_atom": 107}], "highest_filled_eV": -9.617, "lowest_empty_eV": 0.582}, "etchant_with_its_waters": {"molecules": "H₃O⁺", "highest_filled_eV": -15.674}}, "mechanism": "direct: no adduct of the new group was found to lie on the path", "lowest_path_found": [{"point": "the reactants' complex", "molecules": "Si₄H₉Cl + H₃O⁺", "free_energy_at_25_C_kJ_per_mol": {"ωB97M-V": 28.3, "PBE0-D3(BJ)": 24.2, "r²SCAN-D4": 29.7, "LC-ωPBE-D3(BJ)": 26.1, "CCSD(T)": 31.2, "ωB97M-V in C-PCM": 35.8}, "energy_without_thermal_terms_by_ωB97M-V_kJ_per_mol": -10.6, "centre": "Si2", "centre's_charge": 0.22, "centre's_neighbours": [{"atoms": "Si2–Cl5", "group": "Cl, which leaves", "length_ang": 2.128, "bond_order": 0.82, "charge": -0.37, "hydrogen_bonds_accepted": 0}, {"atoms": "Si2–Si1", "group": "SiH₃", "length_ang": 2.348, "bond_order": 0.97, "charge": 0.42, "angle_from_the_leaving_atom": 106}, {"atoms": "Si2–Si3", "group": "SiH₃", "length_ang": 2.348, "bond_order": 0.97, "charge": 0.42, "angle_from_the_leaving_atom": 106}, {"atoms": "Si2–Si4", "group": "SiH₃", "length_ang": 2.348, "bond_order": 0.97, "charge": 0.42, "angle_from_the_leaving_atom": 106}]}, {"point": "saddle 1", "what": "Between the two ends of its descents, Si2–O6 forms, Si2–Cl5 breaks and H16 moves from O6 to Cl5.", "unstable_mode_per_cm": "416i", "that_mode_mostly_changes": ["O6–H16", "Cl5–H16"], "free_energy_at_25_C_kJ_per_mol": {"ωB97M-V": 189.9, "PBE0-D3(BJ)": 185.2, "r²SCAN-D4": 184.7, "LC-ωPBE-D3(BJ)": 196.4, "CCSD(T)": 202.0, "ωB97M-V in C-PCM": 170.3}, "energy_without_thermal_terms_by_ωB97M-V_kJ_per_mol": 165.5, "centre": "Si2", "centre's_charge": 0.31, "centre's_neighbours": [{"atoms": "Si2–Cl5", "group": "ClH, which leaves", "length_ang": 2.992, "bond_order": 0.17, "charge": -0.36, "hydrogen_bonds_accepted": 0}, {"atoms": "Si2–Si1", "group": "SiH₃", "length_ang": 2.353, "bond_order": 0.98, "charge": 0.48, "angle_from_the_leaving_atom": 79}, {"atoms": "Si2–Si3", "group": "SiH₃", "length_ang": 2.356, "bond_order": 0.97, "charge": 0.47, "angle_from_the_leaving_atom": 134}, {"atoms": "Si2–Si4", "group": "SiH₃", "length_ang": 2.353, "bond_order": 0.98, "charge": 0.48, "angle_from_the_leaving_atom": 80}, {"atoms": "Si2–O6", "group": "OH₂", "length_ang": 2.71, "bond_order": 0.11, "charge": -0.63, "hydrogen_bonds_accepted": 1, "angle_from_the_leaving_atom": 57}], "other_changing_bonds": [{"atoms": "Cl5–H16", "length_ang": 1.45, "bond_order": 0.61}, {"atoms": "O6–H16", "length_ang": 1.344, "bond_order": 0.29}]}, {"point": "the products' complex", "molecules": "Si₄H₁₁O⁺ + HCl", "free_energy_at_25_C_kJ_per_mol": {"ωB97M-V": 63.8, "PBE0-D3(BJ)": 70.1, "r²SCAN-D4": 72.0, "LC-ωPBE-D3(BJ)": 62.7, "CCSD(T)": 70.0, "ωB97M-V in C-PCM": 43.5}, "energy_without_thermal_terms_by_ωB97M-V_kJ_per_mol": 39.8, "centre": "Si2", "centre's_charge": 0.34, "centre's_neighbours": [{"atoms": "Si2–Cl5", "group": "ClH, which leaves", "length_ang": 3.362, "bond_order": 0.06, "charge": -0.19, "hydrogen_bonds_accepted": 0}, {"atoms": "Si2–Si1", "group": "SiH₃", "length_ang": 2.359, "bond_order": 0.98, "charge": 0.44}, {"atoms": "Si2–Si3", "group": "SiH₃", "length_ang": 2.36, "bond_order": 0.98, "charge": 0.44}, {"atoms": "Si2–Si4", "group": "SiH₃", "length_ang": 2.355, "bond_order": 0.98, "charge": 0.43}, {"atoms": "Si2–O6", "group": "OH₂", "length_ang": 1.85, "bond_order": 0.51, "charge": -0.64, "hydrogen_bonds_accepted": 0}]}], "barrier": {"at_25_C_kJ_per_mol": {"ωB97M-V": 189.9, "PBE0-D3(BJ)": 185.2, "r²SCAN-D4": 184.7, "LC-ωPBE-D3(BJ)": 196.4, "CCSD(T)": 202.0, "ωB97M-V in C-PCM": 170.3}, "range_over_the_methods_kJ_per_mol": 31.7, "that_range_as_percent_of_ωB97M-V's_barrier": 17, "by_ωB97M-V_it_runs": "from the separate reactants to saddle 1", "its_parts_by_ωB97M-V_kJ_per_mol": {"energy_in_a_vacuum": 11.7, "the_continuum": 153.8, "zero_point_energy": -10.5, "thermal_enthalpy": -0.8, "minus_T_times_entropy": 35.7}, "the_same_rise_by_the_structures'_B3LYP-D4_kJ_per_mol": 171.5}, "rates": [{"celsius": 25, "barrier_by_ωB97M-V_kJ_per_mol": 189.9, "log10_of_the_rate_per_second_with_1_mol_per_L_of_etchant": {"ωB97M-V": -20.5, "PBE0-D3(BJ)": -19.6, "r²SCAN-D4": -19.6, "LC-ωPBE-D3(BJ)": -21.6, "CCSD(T)": -22.6, "ωB97M-V in C-PCM": -17.0}, "log10_of_the_dilute_rate_constant_from_the_separate_reactants_by_ωB97M-V_L_per_mol_s": -20.5}, {"celsius": 80, "barrier_by_ωB97M-V_kJ_per_mol": 196.5, "log10_of_the_rate_per_second_with_1_mol_per_L_of_etchant": {"ωB97M-V": -16.2, "PBE0-D3(BJ)": -15.5, "r²SCAN-D4": -15.4, "LC-ωPBE-D3(BJ)": -17.2, "CCSD(T)": -18.0, "ωB97M-V in C-PCM": -13.3}}, {"celsius": 160, "barrier_by_ωB97M-V_kJ_per_mol": 205.8, "log10_of_the_rate_per_second_with_1_mol_per_L_of_etchant": {"ωB97M-V": -11.9, "PBE0-D3(BJ)": -11.3, "r²SCAN-D4": -11.2, "LC-ωPBE-D3(BJ)": -12.6, "CCSD(T)": -13.3, "ωB97M-V in C-PCM": -9.5}}], "net_reaction": {"about": "That bond's reaction with the neutral reagent, between separate molecules in the continuum with no explicit water, each at 1 mol/L but for water, which is pure. Against eight measured equilibria, ωB97M-V's net reactions are 28 kJ/mol (109%) too favourable for the four in which HF replaces a borate's OH, and 6 (47%) off on average for the rest.", "smiles": "O + [SiH3][Si]([SiH3])([SiH3])Cl >> Cl + O[Si]([SiH3])([SiH3])[SiH3]", "free_energy_at_25_C_kJ_per_mol": {"ωB97M-V": 22.1, "PBE0-D3(BJ)": 27.0, "r²SCAN-D4": 20.6, "LC-ωPBE-D3(BJ)": 23.1, "CCSD(T)": 24.1, "ωB97M-V in C-PCM": 15.8}, "energy_without_thermal_terms_by_ωB97M-V_kJ_per_mol": 36.6}, "starts_in_the_search": 11305, "series": ["Si–Cl, with H or SiH₃ on the centre, in which what changes is the number of SiH₃ groups on the centre", "Si(SiH₃)₃–Cl with each etchant"], "structures_ang": {"the separate cluster": ["Si 0.657 1.879 1.065", "Si -0.379 0.236 -0.254", "Si 1.070 -0.647 -1.876", "Si -1.388 -1.443 1.040", "Cl -1.948 1.209 -1.313", "H -0.328 2.460 2.014", "H 1.196 2.957 0.197", "H 1.770 1.257 1.828", "H 1.616 0.451 -2.715", "H 2.188 -1.349 -1.195", "H 0.336 -1.608 -2.739", "H -2.103 -2.399 0.157", "H -0.334 -2.166 1.799", "H -2.352 -0.836 1.992"], "the reactants' complex": ["Si -0.507 1.881 -1.268", "Si -0.078 0.969 0.853", "Si -1.706 -0.595 1.498", "Si 2.107 0.129 1.041", "Cl -0.219 2.580 2.236", "O 0.181 -2.260 -1.982", "H -1.879 2.447 -1.311", "H -0.388 0.804 -2.288", "H 0.479 2.950 -1.568", "H -1.412 -1.109 2.860", "H -1.695 -1.728 0.533", "H -3.048 0.042 1.489", "H 2.353 -0.341 2.428", "H 2.267 -1.012 0.100", "H 3.088 1.190 0.695", "H 0.986 -2.158 -1.427", "H -0.592 -2.355 -1.383", "H 0.064 -1.434 -2.503"], "saddle 1": ["Si 1.792 0.446 -1.765", "Si -0.166 0.119 -0.501", "Si -1.037 2.021 0.583", "Si -1.678 -1.637 -0.911", "Cl 1.472 -2.211 0.415", "O 0.550 -0.237 2.088", "H 2.075 -0.769 -2.559", "H 2.880 0.757 -0.810", "H 1.511 1.615 -2.637", "H 0.072 2.809 1.165", "H -2.016 1.602 1.610", "H -1.707 2.780 -0.506", "H -2.862 -1.004 -1.544", "H -2.035 -2.213 0.406", "H -1.049 -2.633 -1.804", "H 1.102 -1.303 1.482", "H 1.211 0.335 2.525", "H -0.114 -0.479 2.762"], "the products' complex": ["Si 1.203 -0.063 1.929", "Si 0.283 0.098 -0.237", "Si -1.401 1.716 -0.576", "Si -0.022 -1.950 -1.360", "Cl -2.278 -1.018 1.634", "O 1.695 0.860 -1.157", "H 2.625 0.358 1.839", "H 0.462 0.830 2.850", "H 1.117 -1.468 2.390", "H -2.597 1.060 -1.155", "H -0.866 2.728 -1.523", "H -1.739 2.355 0.718", "H -1.090 -2.724 -0.683", "H 1.256 -2.705 -1.321", "H -0.405 -1.675 -2.767", "H -2.447 -0.115 2.549", "H 1.595 1.187 -2.074", "H 2.610 0.527 -1.055"]}, "run_times": ["search by a learned potential (OrbMol-v2) plus a model of solvation, 3 runs (14 to 18 atoms): 21 to 1,054 s each on 16 vCPUs (AMD EPYC).", "convergence of saddles, with the descents to their ends, by B3LYP-D4 in C-PCM water, in PySCF (18 atoms): 503 s on 8 vCPUs (Intel Xeon).", "relaxation of the lowest candidates by B3LYP-D4 in C-PCM water, in PySCF, 2 runs (18 atoms): 168 to 274 s each on 8 vCPUs (AMD EPYC, Intel Xeon).", "vibrations by B3LYP-D4 in C-PCM water, in PySCF, 5 runs (14 to 18 atoms): 125 to 278 s each on 16 vCPUs (AMD EPYC).", "relaxation of the lowest candidates by B3LYP-D4 in C-PCM water, in PySCF, 5 runs (2 to 15 atoms): 15 to 36 s each on 4 vCPUs (AMD EPYC).", "search by a learned potential (OrbMol-v2) plus a model of solvation, 3 runs (2 to 4 atoms): 9 to 19 s each on 4 vCPUs (AMD EPYC).", "vibrations by B3LYP-D4 in C-PCM water, in PySCF, 3 runs (2 to 4 atoms): 7 s each on 4 vCPUs (AMD EPYC, Intel Xeon).", "def2-TZVPD single points in PySCF, in four functionals in SMD water, and in ωB97M-V also in C-PCM and a vacuum, 8 runs (2 to 18 atoms): 9 to 257 s each on 4 vCPUs (AMD EPYC)."]}